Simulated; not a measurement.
{"step": "CH2CCHC* → CHCCHC* + H*", "face": "Rh(100)", "about": "Part of a network of reactions for the thermal atomic layer deposition of Rh on itself. The slab was cut from the crystal at rev-vdW-DF2's lattice (a = 3.811 Å), and is 7.6 Å thick, with its lowest 60% of atoms held. In rev-vdW-DF2 its surface energy is 14% above that of the lowest face that was tried, (111). In rev-vdW-DF2's tests of this slab with Cl, CO and an adatom, a finer k-mesh than the energies' moved an energy of adsorption by up to 0.01 eV (0.6%), a wider cell (where the site was the same) by 0.007 eV (0.4%), and more held layers by 0.02 eV (1.1%), where the percentages are of those energies' mean size.", "method": "Plane-wave PAW DFT in our DFT code. rev-vdW-DF2 made the structures and vibrations, from starts that learned potentials proposed, and r²SCAN+rVV10, optB88-vdW and RPBE are single points on those structures. optB88-vdW is close kin to rev-vdW-DF2, so their agreement shows little, and RPBE has no dispersion, so it binds large fragments too weakly. A star marks what is adsorbed. Each fragment is alone in its cell on a clean face, where a film that grows is crowded and rough. Energies are electronic, with no zero-point energy unless they say so. The slab is Rh80, with its lowest 48 atoms held, in a cell of 1.16 nm² by 22.5 Å, with a dipole correction. Its k-mesh is 2×2 shifted for structures and 3×3 for energies, which are extrapolated from a Gaussian smearing of 0.2 eV. Each energy had a search for lower electronic states. rev-vdW-DF2's also tested for a magnet, and the other methods have spin only where it found one. Wavenumbers are with the slab held still, so by the reduced mass the stretch of a bond to one of its atoms is too low, by up to about half where that atom is much the lighter. Reactants and products are each at their lowest found, and apart, from runs that aren't among those timed here. Atoms count as bonded within 1.22 times the sum of their covalent radii plus 0.1 Å, and hollows of different stacking aren't told apart.", "search": "The learned potential PET-MAD began 18 scans and 40 guesses with the bonds half made, and refined the lowest, which it also tried at 24 other places. Another learned potential climbed from 32 copies of the lowest tops. DFT tried 2 of the lowest paths, and a lower one may exist. Moves between sites and conformers are taken to be faster than the step. One calculator jumped between all these structures, which is the likely cause of any warning on its trajectory's energy.", "known_errors": ["Against 15 barriers of small molecules on Ru, Rh, Ir and NiAl, derived from measurements (three are those of functionals that match molecular beams, one of them RPBE), the mean absolute error was 0.41 eV (46% of the mean size) in rev-vdW-DF2, 0.50 (55%) in r²SCAN+rVV10, 0.35 (39%) in optB88-vdW and 0.16 (18%) in RPBE. On average rev-vdW-DF2 put the 7 from the gas 0.56 eV (77%) too low, the 5 splittings on the surface 0.29 eV (31%) too low and the 3 recombinations 0.28 eV (22%) too high. In rev-vdW-DF2, 29 differences between them of over 0.2 eV (0.87 on average) were 58% off, and 86% had the right sign. So rev-vdW-DF2 missed our pass mark (0.2 eV and 25%, with differences under 50% off and 85% right in sign). RPBE met it. Trends between faces are barely tested. No measured case had a halogen, a precursor or a large ligand, or was on Mo or a silicide.", "A random 162 steps were searched again on PET-MAD alone, about three times as hard and from another seed. In rev-vdW-DF2 its top was over 0.1 eV lower (about 14% of a typical barrier) in 24, and that much higher in 11. Only 10 of the lower ones were converged saddles that lead to the products, and those were at most 0.5 eV lower.", "As a test of the program alone, VASP made r²SCAN+rVV10 single points on the same structures for 1099 steps of smaller fragments without spin. Its barriers differed from our DFT code's by a mean 0.004 eV (0.6% of their mean size), and by at most 0.03."], "outcome": "The top is a saddle that was converged on DFT's forces, with a negative curvature along its mode. DFT relaxations from its two sides gave the structures before and after it. Those could stop at 0.05 eV/Å, so either may be a shelf and no true minimum.", "top_above_the_reactants_eV": {"rev-vdW-DF2": 0.24, "r²SCAN+rVV10": 0.24, "optB88-vdW": 0.29, "RPBE": 0.28, "range": "0.05 eV, 19% of their mean size (0.05 eV without RPBE)"}, "reaction_energy_eV": {"rev-vdW-DF2": -0.41, "r²SCAN+rVV10": -0.46, "optB88-vdW": -0.37, "RPBE": -0.36, "range": "0.10 eV, 25% of their mean size (0.09 eV without RPBE)", "signs": "agree"}, "rates": {"about": "By transition-state theory, at kT/h over the highest in free energy of the top and the two sides, with no tunnelling, diffusion or count of equivalent paths. Where two fragments meet, a constant is per site, and is to be multiplied by both coverages. The adsorbate's atoms vibrate harmonically on a rigid slab, with imaginary modes and those under 50 cm⁻¹ raised to that, which understates the entropy of what is loosely bound.", "°C": [200, 300, 400], "forward": {"rev-vdW-DF2_zero_point_change_to_the_top_eV": -0.1, "rev-vdW-DF2_prefactor_over_the_top_at_300_°C_per_s": "6.3e+12", "log10_rate_constant_per_s": {"rev-vdW-DF2": [11.2, 11.5, 11.8], "r²SCAN+rVV10": [11.3, 11.6, 11.8], "optB88-vdW": [10.7, 11.1, 11.4], "RPBE": [10.9, 11.2, 11.5], "range": [0.6, 0.5, 0.4], "range_without_RPBE": [0.6, 0.5, 0.4]}}, "backward": {"rev-vdW-DF2_zero_point_change_to_the_top_eV": 0.01, "rev-vdW-DF2_prefactor_over_the_top_at_300_°C_per_s": "6.8e+12", "log10_rate_constant_per_s": {"rev-vdW-DF2": [5.7, 7.0, 7.9], "r²SCAN+rVV10": [5.3, 6.6, 7.6], "optB88-vdW": [5.7, 7.0, 7.8], "RPBE": [5.9, 7.2, 8.0], "range": [0.6, 0.6, 0.4], "range_without_RPBE": [0.4, 0.4, 0.3]}}}, "in_rev-vdW-DF2": {"apart": {"CH2CCHC*": "C to 4 Rh; C to 1 Rh; C to 2 Rh (×2); H to 1 Rh", "CHCCHC*": "C to 4 Rh; C to 1 Rh; C to 2 Rh (×2)", "H*": "H to 2 Rh"}, "along_the_path": {"before": {"eV_against_the_top_on_the_structures_mesh": -0.24, "parting_C5–H7_Å": 1.14, "bonded": "C to 4 Rh; C to 1 Rh; C to 2 Rh (×2)"}, "top": {"eV_against_the_top_on_the_structures_mesh": 0.0, "parting_C5–H7_Å": 1.55, "bonded": "C to 4 Rh; C to 1 Rh; C to 2 Rh (×2); H to 1 Rh"}, "after": {"eV_against_the_top_on_the_structures_mesh": -0.64, "parting_C5–H7_Å": 2.65, "bonded": "C to 4 Rh; C to 1 Rh; C to 2 Rh (×2); H to 2 Rh"}}, "at_the_top": {"bonds_to_the_slab_Å": {"C1–Rh(s)": [2.01, 2.01, 2.23, 2.39], "C2–Rh(s)": [2.17], "C4–Rh(s)": [2.01, 2.14], "C5–Rh(s)": [2.1, 2.13], "H7–Rh(s)": [1.61]}, "own_bonds_Å": {"C1–C2": 1.45, "C2–H3": 1.1, "C2–C4": 1.43, "C4–C5": 1.43, "C5–H6": 1.1}, "bader_charge_e": -0.61, "bader_charges_e": {"C1": -0.37, "C2": -0.03, "H3": 0.08, "C4": -0.19, "C5": -0.18, "H6": 0.07, "H7": 0.01}, "work_function_eV": {"clean": 5.37, "with_it": 4.89}, "d_band_centre_of_the_bonded_atoms_when_clean_eV": -1.69, "largest_move_of_a_slab_atom_Å": 0.17, "wavenumbers_cm-1": "809i 185 299 308 335 375 408 429 481 536 581 785 852 964 1070 1083 1205 1353 1892 2969 3023", "structure_Å": "C1 0.00 0.00 1.05; C2 -0.34 -1.05 2.00; H3 -0.92 -0.91 2.92; C4 0.17 -2.28 1.46; C5 0.06 -3.69 1.61; H6 -0.24 -4.13 2.58; H7 1.44 -4.39 1.76; Rh(s) 1.45 -1.62 0.06; Rh(s) 1.40 1.08 0.10; Rh(s) -1.32 -1.53 0.12; Rh(s) -1.30 1.18 0.08; Rh(s) 1.47 -4.32 0.15; Rh(s) -1.26 -4.26 0.08"}}, "run_times": ["a search for a fragment's poses with the learned potential PET-MAD (87 atoms): 519 s on 16 vCPUs (AMD EPYC).", "a search for a step's saddles with the learned potential PET-MAD (87 atoms): 1,397 s on 16 vCPUs (Intel Xeon).", "rev-vdW-DF2 search for a saddle and its ends in our DFT code, with the learned potential PET-MAD choosing the steps (87 atoms): 1,270 s on 16 vCPUs (AMD EPYC).", "rev-vdW-DF2 relaxation of a slab in our DFT code (80 atoms): 67 s on 16 vCPUs (Intel Xeon).", "rev-vdW-DF2 single point on a slab in our DFT code, with a search for lower electronic states, 3 runs (80 to 87 atoms): 26 to 741 s each on 16 vCPUs (AMD EPYC).", "r²SCAN+rVV10 single point on a slab in our DFT code, with a search for lower electronic states, 2 runs (80 to 87 atoms): 190 to 309 s each on 16 vCPUs (AMD EPYC, Intel Xeon).", "optB88-vdW single point on a slab in our DFT code, with a search for lower electronic states, 2 runs (80 to 87 atoms): 61 to 98 s each on 16 vCPUs (AMD EPYC, Intel Xeon).", "RPBE single point on a slab in our DFT code, with a search for lower electronic states, 2 runs (80 to 87 atoms): 41 to 88 s each on 16 vCPUs (Intel Xeon).", "searches for saddles and their ends with a learned potential, and not DFT (87 atoms): 19 s on one shared H100.", "rev-vdW-DF2 force constants of an adsorbate by finite differences in our DFT code, 2 runs (87 atoms): 468 to 887 s each on 16 vCPUs (AMD EPYC, Intel Xeon)."]}